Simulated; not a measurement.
{"formula": "CsAlVF6", "space_group": "Imma", "property": "magnetocrystalline anisotropy and orbital moments", "method": {"name": "r²SCAN with spin–orbit coupling, in the projected form, by second variation, without the spins' canting", "program": "dft", "known_error": "On insulators with first-row d³ or high-spin d⁵ ions in our tests, it missed the measured anisotropy by up to 0.35 meV per magnetic atom. On eight of those in the DFT code, second variation missed by up to 0.13 meV, which was half of that crystal's measured value, and gave the wrong sign for one with a tiny anisotropy. r²SCAN has no unique form for spins that can tilt. On 60 random magnets with small cells, in the DFT code but with older PAW data and coarser k-meshes, the spin–orbit part in its multicollinear form, which we trust less, differed from the projected form's by a median of 21%, and had the other sign for 6."}, "notes": ["These values belong to the calculated collinear order, which may well not be the real one, and another order would have others.", "The anisotropy is for 0 K, and includes the dipolar energy. We haven't tested the orbital moments against measurements.", "An element's sites are numbered as they come in the structure.", "The remaining notes are on the crystal's structure and ground state.", "In our tests on five chlorides and bromides, the gap in r²SCAN with a U was up to 1.5 eV too narrow. We have tested no fluoride, whose gap may be several eV too narrow.", "r²SCAN+U can choose the wrong magnetic order, or give one to a crystal that really has none."], "caution": "Some of these results are doubtful; see the notes after them.", "values": {"anisotropy_constant_MJ_per_m3": 0.028, "anisotropy_energy_meV_per_magnetic_atom": 0.023, "easy_axis": "b", "hard_axis": "a", "direction_is_clear_of_the_known_error": false, "spin_magnetisation_T": 0.26, "orbital_moments_μB": {"spins along b": {"V": -0.026}, "spins along c": {"V": -0.026}}}, "structure": {"cell": {"a": 7.109, "b": 7.398, "c": 10.164}, "sites": [["Cs", "4e", 0, 0.25, 0.6157], ["Al", "4c", 0.25, 0.25, 0.25], ["V", "4a", 0, 0, 0], ["F", "4e", 0, 0.25, 0.2893], ["F", "4e", 0, 0.25, 0.9103], ["F", "16j", 0.2163, 0.078, 0.1278]], "relaxed_in": "r²SCAN+U (U = 1 eV on V)", "starting_structure": "a calculated one from the Alexandria database"}, "ground_state": {"method": "r²SCAN+U", "program": "dft", "energy_above_hull_meV_per_atom": 0, "magnetic_order": "ferromagnetic", "kind_of_order_is_decided_in_this_method": false}, "notes_on_the_results": {"notes": ["Spin–orbit coupling is added to the collinear state by second variation. In r²SCAN the spin moments within atomic spheres are V 2.26, F2 0.03 μB. This calculation leaves out the U, so its moments and gap differ from the ground state's. Without spin–orbit coupling, and on a rough k-mesh, the gap is about 2.1 eV.", "The easiest direction comes out as b. Spins along c cost 0.0230 meV per magnetic atom more, and along a, the hardest, 0.0345. The barrier between the first two is K = 0.0276 MJ/m³. K is less than semilocal functionals usually miss by in an insulator, so which direction is easier isn't settled.", "In meV per magnetic atom, the energy along c less that along b is made of +0.0004 from spin–orbit coupling in second variation and +0.0226 from the dipolar fields between the atoms (without a sample's shape). Half the change in each element's spin–orbit energy is Cs +0.0001, Al +0.0000, V +0.0015, F −0.0011. That splits what two elements cause together equally between them, and would add up to the first part if second order were exact.", "Orbital moments are means over a site's atoms, projected on orthogonalised (Löwdin) atomic orbitals, in second variation, and positive where parallel to the atom's spin.", "The anisotropy field 2|K|/M would be 0.265 T and the hardness 0.71, but no field, magnetic hardness or energy product is given as a value, since K's sign isn't settled.", "The dipolar part is summed over the spin density of the run without spin–orbit coupling. It leaves out each atom's field on itself, taking an atom to be all the points that lie nearest to it. With touching spheres as the atoms, it would be +0.0222 meV per magnetic atom, in place of +0.0226.", "In its projected form, r²SCAN sees the spin density only along the direction that is being tested, so a tilt of the spins away from that direction has no exchange field. Symmetry lets the spins cant when they lie along some of these directions. The projected form leaves out the energy of that canting, which can exceed the whole anisotropy, and reverse its sign. Second variation in the multicollinear form, which includes canting but can also give an ion a false anisotropy, above all one of spin ½, would make the whole energy along c less that along b +0.0200 meV per magnetic atom, in place of +0.0230.", "The finest k-mesh has 360 points, with a smearing of 0.05 eV. The directions are compared by their free energies at that smearing. The PAW data and the cutoff, of 627 eV, are the defaults of the DFT code.", "The remaining notes are on the crystal's structure and ground state.", "The magnetic order is undecided, since the lowest states are too close to rank with confidence.", "The gap depends on the order: in r²SCAN+U and on the same k-points, another state, with opposed spins and no net moment, has a gap that is 0.12 eV wider."]}, "run_times": {"this_property": ["r²SCAN single point (18 atoms, 45 k-points, spin-polarised): 46 s on 4 vCPUs (Intel Xeon).", "NumPy and SciPy, dipolar sum over the spin density: 38 s on 4 vCPUs (Intel Xeon).", "r²SCAN single point with force-theorem magnetic anisotropy, continued from the converged state, 2 runs (18 atoms, 45 k-points, 360-point k-mesh for the non-self-consistent bands, spin-polarised): 5.4 to 7.1 min each on 4 vCPUs (Intel Xeon).", "Together these used 56 vCPU-minutes."]}}